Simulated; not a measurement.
{"formula": "Ca3SiO5", "space_group": "R3m", "property": "vacancy", "of": {"defect": "Si vacancy", "charge": 0}, "method": {"name": "r²SCAN supercell, relaxed in a fixed cell", "program": "dft", "known_error": "In 25 pure metals the vacancy's energy was 0.3 eV from the measured one on average and up to 1.1 eV off, and five vacancies other than O's in compounds with a gap were 0.2 to 1.1 eV too low; no alloy or metallic compound was checked, and of magnetic compounds only two oxides, whose O vacancies were 0.3 and 0.9 eV too high."}, "notes": ["Only the neutral defect was calculated, though in a crystal with a gap a charged one may cost less.", "An element's sites are numbered in the order in which the structure lists them.", "The remaining notes are on the crystal's structure and ground state.", "The gap in r²SCAN is typically 20 to 30% too narrow, by our tests."], "structure": {"cell": {"a": 7.028, "c": 25.459}, "sites": [["Ca", "9b", 0.158, 0.842, 0], ["Ca", "9b", 0.1745, 0.8255, 0.5463], ["Ca", "9b", 0.1749, 0.8251, 0.7792], ["Si", "3a", 0, 0, 0.2274], ["Si", "3a", 0, 0, 0.4492], ["Si", "3a", 0, 0, 0.6609], ["O", "3a", 0, 0, 0.0656], ["O", "3a", 0, 0, 0.2909], ["O", "3a", 0, 0, 0.3862], ["O", "3a", 0, 0, 0.5955], ["O", "3a", 0, 0, 0.8141], ["O", "3a", 0, 0, 0.9413], ["O", "9b", 0.1256, 0.8744, 0.6833], ["O", "9b", 0.2061, 0.7939, 0.8747], ["O", "9b", 0.2084, 0.7916, 0.1393]], "relaxed_in": "r²SCAN", "starting_structure": "a calculated one from the Materials Project"}, "values": {"formation_energy_with_its_atom_put_in_its_element_eV": null, "element_as": null, "change_of_net_moment_muB": null}, "ground_state": {"method": "r²SCAN", "program": "dft", "energy_above_hull_meV_per_atom": 60, "magnetic_order": "none"}, "notes_on_the_results": {"notes": ["Its energy isn't settled. Of the 65 atoms over 5.5 Å away, it moves 11 by more than the 0.5 Å that is allowed. The largest such move is O's 1.51 Å, so the supercell may be too small for it, or the crystal unstable. The crystal itself has a lower form, into which the defect lets it relax. With the atom put back, the supercell of 108 atoms relaxes to 31 meV per atom under the crystal, or 3.35 eV in all. There O has moved furthest, by 1.99 Å, and to within 0.1 Å the space group is P1. In a supercell of 108 atoms that repeats every 11.7 Å, the calculation gave 13.16 eV for the vacancy on Si1, against Si (space group Fd-3m). The vacancy is set against the supercell relaxed without it, which lies 3.35 eV under the undistorted crystal. A lone vacancy's energy in this crystal may be very different, so nothing here counts as a value. A learned potential (PET-OMat) gave DFT its first guess. Three further starting structures for DFT, on one of the sites, had a new bond or two between the vacancy's anions. Those gave no clearly lower form.", "The remaining notes are on the crystal's structure and ground state.", "Another structure of this formula, one from the Materials Project in space group P-1, lies 44 meV per atom below the crystal."]}, "run_times": {"this_property": ["The learned potential PET-OMat, relaxations of a supercell with a vacancy (107 atoms, 3 defect positions): 3.2 min on 16 vCPUs (Intel Xeon).", "r²SCAN relaxation in a fixed cell, 7 runs (4 k-points): from 45 s (107 atoms, 7 steps) to 1.8 min (108 atoms, 17 steps) on 16 vCPUs (AMD EPYC), summing to 8.7 min.", "r²SCAN single point, 13 runs: from 23 s (107 atoms, 4 k-points, spin-polarised) to 2.3 min (108 atoms, 3×3×3 k-mesh) on 16 vCPUs (AMD EPYC), summing to 12 min.", "r²SCAN single point, 3 runs: from 10 s (27 atoms, 16 k-points) to 38 s (107 atoms, 4 k-points) on 4 vCPUs (AMD EPYC), summing to 81 s.", "Together these used 6.5 vCPU-hours.", "Its runs, timed or not, include those on the perfect crystal, but not any shared ones behind its element's energy."]}}